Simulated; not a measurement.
{"formula": "HgSnAs2", "space_group": "I-42d", "property": "Bader charges", "method": {"name": "r²SCAN+rVV10, with Bader's analysis of the density", "program": "our DFT code", "known_error": "In our tests on over 100 crystals, our DFT code's and VASP's mean charges of an element differed by 0.01 e in the median, and by about 0.3 e at most, in perchlorates, where our DFT code's match a calculation with all the electrons."}, "notes": ["A Bader charge is not an oxidation state: in a salt it's usually smaller, and in an alloy it also counts how the atoms share the space.", "Our own script averages the atoms' charges, and gives any maximum of the density on a bond between two like atoms of a non-metal or metalloid to those atoms.", "Electrons between the atoms, as in an electride, count as an atom's unless the density has a maximum there.", "The values leave out spin–orbit coupling."], "caution": "The crystal's structure or ground state is in some doubt; see the notes after the results.", "values": {"mean_charges_e": {"Hg": 0.13, "Sn": 0.82, "As": -0.47}, "mean_basin_volumes_Å3": {"Hg": 28.2, "Sn": 25.5, "As": 29.4}}, "structure": {"cell": {"a": 6.12, "c": 11.998}, "sites": [["Hg", "4a", 0, 0, 0], ["Sn", "4b", 0, 0, 0.5], ["As", "8d", 0.2527, 0.25, 0.125]], "relaxed_in": "r²SCAN+rVV10", "starting_structure": "a calculated one, made by putting other elements into a structure from the Materials Project or the Crystallography Open Database and relaxing it with the learned potential PET-OMat"}, "ground_state": {"method": "r²SCAN+rVV10", "program": "our DFT code", "energy_above_hull_meV_per_atom": 18, "magnetic_order": "none"}, "notes_on_the_results": {"notes": ["The remaining notes are on the crystal's structure and ground state.", "The ground state's bands, in r²SCAN+rVV10, touch or overlap only slightly, and that functional can close a real gap."]}, "run_times": {"this_property": ["Our DFT code, r²SCAN+rVV10 single point with Bader charges (8 atoms, 200 k-points): 26 s on 4 vCPUs (AMD EPYC)."]}}